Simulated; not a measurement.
{"series": "Ru on La's site in different crystals", "what_changes": "the host, in order of its band gap", "about": "These values are gathered from the members' own records, and the series may have further members that aren't given here. A pair of members is compared in the methods that have both. The methods disagree on it if two put it in opposite orders, each by more than any stated margin, and it's otherwise too close to tell if one is within that margin. Signs are counted likewise. A percentage is null where the mean size is within the margin. Agreement between methods doesn't show that they're right.", "quantities": [{"quantity": "the donor level, at which it stops being positive, in eV below the conduction-band bottom", "methods_and_checks": ["Each member is one guest atom in a supercell at one k-point, corrected for the cell's size, and usually by a larger cell in r²SCAN, which in narrow gaps has four. With VASP its structures were searched for in PBEsol and relaxed in r²SCAN, with rVV10 where that is named. The hybrids HSE06 and DD-RSH-CAM, in our DFT code, start mainly from those and from each other's, and r²SCAN's levels are set against HSE06's band edges, so the three aren't independent. Spin–orbit coupling is left out. Where an element has several sites, members may be on different ones. A value that isn't settled is left out, and the members' own records have further doubts. On 104 measured levels r²SCAN was 14% of the gap off on average, which passed our mark. It missed on 3d metals on a site and in Ge. On 105 measured levels HSE06 was 13% of the gap off on average, which passed our mark. It missed on 3d metals on a site, on interstitials and in Ge. On 98 measured levels DD-RSH-CAM was 16% of the gap off on average, which passed our mark. It missed on 3d metals on a site, on interstitials, in Ge, on single acceptors, on interstitial hydrogen and on 3d metals. The tests of the method as it's run here weren't blind: the calculation, and our rules for which values count, were refined after results on those cases had been seen, though nothing was fitted to them. In earlier blind tests against measurement, all three passed our mark on hydrogen and missed it on single donors, and r²SCAN passed it on 3d metals and missed it on single acceptors. A level in the gap is never negative, so the tally of signs says nothing here."], "members": [{"member": "La2O3 (Ia-3)", "note": "It is (+2/0) in each method. It has no larger supercell.", "r²SCAN": 2.65, "HSE06": 2.85, "DD-RSH-CAM": 3.48}, {"member": "La2O3 (P-3m1)", "note": "It is (+2/0) in each method.", "r²SCAN": 3.08, "HSE06": 3.2, "DD-RSH-CAM": 3.68}, {"member": "LaAlO3 (R-3c)", "r²SCAN": 3.37, "HSE06": 3.69, "DD-RSH-CAM": 4.28}], "agreement": {"margin": 0.05, "all methods": {"on_each_member's_sign": {"agree": 3, "disagree": 0}, "on_each_pair's_order": {"agree": 3, "disagree": 0}}, "HSE06 against r²SCAN": {"on_each_member's_sign": {"agree": 3, "disagree": 0}, "on_each_pair's_order": {"agree": 3, "disagree": 0}, "mean_difference": 0.213, "mean_absolute_difference_as_percent_of_the_mean_size": 7.0, "mean_absolute_difference_in_changes_between_members_as_percent_of_their_mean_size": 27.8}, "DD-RSH-CAM against r²SCAN": {"on_each_member's_sign": {"agree": 3, "disagree": 0}, "on_each_pair's_order": {"agree": 3, "disagree": 0}, "mean_difference": 0.78, "mean_absolute_difference_as_percent_of_the_mean_size": 25.7, "mean_absolute_difference_in_changes_between_members_as_percent_of_their_mean_size": 43.1}}}, {"quantity": "the acceptor level, at which it turns negative, in eV above the valence-band top", "methods_and_checks": ["Each member is one guest atom in a supercell at one k-point, corrected for the cell's size, and usually by a larger cell in r²SCAN, which in narrow gaps has four. With VASP its structures were searched for in PBEsol and relaxed in r²SCAN, with rVV10 where that is named. The hybrids HSE06 and DD-RSH-CAM, in our DFT code, start mainly from those and from each other's, and r²SCAN's levels are set against HSE06's band edges, so the three aren't independent. Spin–orbit coupling is left out. Where an element has several sites, members may be on different ones. A value that isn't settled is left out, and the members' own records have further doubts. On 104 measured levels r²SCAN was 14% of the gap off on average, which passed our mark. It missed on 3d metals on a site and in Ge. On 105 measured levels HSE06 was 13% of the gap off on average, which passed our mark. It missed on 3d metals on a site, on interstitials and in Ge. On 98 measured levels DD-RSH-CAM was 16% of the gap off on average, which passed our mark. It missed on 3d metals on a site, on interstitials, in Ge, on single acceptors, on interstitial hydrogen and on 3d metals. The tests of the method as it's run here weren't blind: the calculation, and our rules for which values count, were refined after results on those cases had been seen, though nothing was fitted to them. In earlier blind tests against measurement, all three passed our mark on hydrogen and missed it on single donors, and r²SCAN passed it on 3d metals and missed it on single acceptors. A level in the gap is never negative, so the tally of signs says nothing here."], "members": [{"member": "La2O3 (Ia-3)", "note": "It is (0/−2) in DD-RSH-CAM. It has no larger supercell.", "r²SCAN": 3.48, "HSE06": 3.46, "DD-RSH-CAM": 4.43}, {"member": "La2O3 (P-3m1)", "r²SCAN": 3.14, "HSE06": 3.06, "DD-RSH-CAM": 3.87}, {"member": "LaAlO3 (R-3c)", "r²SCAN": 2.76, "HSE06": 2.68, "DD-RSH-CAM": 3.36}], "agreement": {"margin": 0.05, "all methods": {"on_each_member's_sign": {"agree": 3, "disagree": 0}, "on_each_pair's_order": {"agree": 3, "disagree": 0}}, "HSE06 against r²SCAN": {"on_each_member's_sign": {"agree": 3, "disagree": 0}, "on_each_pair's_order": {"agree": 3, "disagree": 0}, "mean_difference": -0.06, "mean_absolute_difference_as_percent_of_the_mean_size": 1.9, "mean_absolute_difference_in_changes_between_members_as_percent_of_their_mean_size": 8.3}, "DD-RSH-CAM against r²SCAN": {"on_each_member's_sign": {"agree": 3, "disagree": 0}, "on_each_pair's_order": {"agree": 3, "disagree": 0}, "mean_difference": 0.76, "mean_absolute_difference_as_percent_of_the_mean_size": 24.3, "mean_absolute_difference_in_changes_between_members_as_percent_of_their_mean_size": 48.6}}}, {"quantity": "formation energy from the elements at 0 K, with the Fermi level in mid-gap, in eV", "methods_and_checks": ["The guest comes from its element at 0 K, and any atom that it replaces returns to its own, so no compound limits their chemical potentials. The Fermi level is in the middle of HSE06's gap, and each method has its own lowest charge there. The elements have r²SCAN's structures and magnetic orders in each method, but for weak moments and moves worth under 0.05 eV, and any change that r²SCAN found in a larger supercell is added in each. Unless it's noted otherwise, the r²SCAN and rev-vdW-DF2 values are VASP's, shifted by our DFT code's difference from it on single points in r²SCAN. The HSE06 value comes from the same code and supercells as its levels, with no dispersion forces. The rev-vdW-DF2 value comes from single points in VASP on r²SCAN's structures and spins, at each charge within 0.5 eV of the lowest in r²SCAN. HSE06's and rev-vdW-DF2's formation energies haven't been checked against measurements."], "members": [{"member": "La2O3 (Ia-3)", "note": "HSE06's value rests on elemental La and Ru, and a hybrid is poorly suited to a metal with partly filled d bands. It has no larger supercell.", "r²SCAN": 8.22, "HSE06": 7.88, "rev-vdW-DF2": 8.53}, {"member": "La2O3 (P-3m1)", "note": "HSE06's value rests on elemental La and Ru, and a hybrid is poorly suited to a metal with partly filled d bands.", "r²SCAN": 7.93, "HSE06": 7.45, "rev-vdW-DF2": 8.29}, {"member": "LaAlO3 (R-3c)", "note": "The charge in mid-gap is 0 in r²SCAN, −1 in HSE06, −1 in rev-vdW-DF2. HSE06's value rests on elemental La and Ru, and a hybrid is poorly suited to a metal with partly filled d bands.", "r²SCAN": 10.12, "HSE06": 9.43, "rev-vdW-DF2": 10.14}], "agreement": {"margin": 0.1, "all methods": {"on_each_member's_sign": {"agree": 3, "disagree": 0}, "on_each_pair's_order": {"agree": 3, "disagree": 0}}, "HSE06 against r²SCAN": {"on_each_member's_sign": {"agree": 3, "disagree": 0}, "on_each_pair's_order": {"agree": 3, "disagree": 0}, "mean_difference": -0.503, "mean_absolute_difference_as_percent_of_the_mean_size": 5.7, "mean_absolute_difference_in_changes_between_members_as_percent_of_their_mean_size": 16.0}, "rev-vdW-DF2 against r²SCAN": {"on_each_member's_sign": {"agree": 3, "disagree": 0}, "on_each_pair's_order": {"agree": 3, "disagree": 0}, "mean_difference": 0.23, "mean_absolute_difference_as_percent_of_the_mean_size": 2.6, "mean_absolute_difference_in_changes_between_members_as_percent_of_their_mean_size": 15.5}}}]}